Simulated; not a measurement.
{"formula": "Ba4SeS3", "space_group": "Cmmm", "property": "point defect", "of": {"defect": "N on S's site", "site": ["S", "2d", 0, 0, 0.5]}, "method": {"name": "r²SCAN+rVV10 supercell at one k-point, searched from several starting structures in PBEsol, corrected for its size, and set against HSE06's band edges", "program": "VASP 6.6.1, with our DFT code for the band edges and the permittivity, our DFT code for the search for higher spins, and pydefect 0.10.1 for the correction", "known_error": "Twenty-four acceptors' levels were 0.26 eV from measured ones on average, and mostly too deep; formation energies were 0.5 eV off for Schottky and Frenkel pairs, nearly all in halides, and a like calculation of neutral oxygen vacancies was 0.8 eV off."}, "notes": ["The remaining notes are on the crystal's structure and ground state.", "The gap in r²SCAN+rVV10 is typically 20 to 30% too narrow, by our tests."], "caution": "Some of these results are doubtful; see the notes after them.", "structure": {"cell": {"a": 9.118, "b": 12.894, "c": 4.558}, "sites": [["Ba", "4g", 0.2446, 0, 0], ["Ba", "4j", 0, 0.2473, 0.5], ["Se", "2c", 0.5, 0, 0.5], ["S", "2d", 0, 0, 0.5], ["S", "4e", 0.25, 0.25, 0]], "relaxed_in": "r²SCAN+rVV10", "starting_structure": "a calculated one from the Alexandria database"}, "values": {"host_band_gap_eV": 2.99, "stable_charges": null, "transition_levels": [{"charges": "+3/+2", "above_valence_band_eV": null, "below_conduction_band_eV": null}, {"charges": "+2/+1", "above_valence_band_eV": null, "below_conduction_band_eV": null}, {"charges": "+1/0", "above_valence_band_eV": null, "below_conduction_band_eV": null}, {"charges": "0/-1", "above_valence_band_eV": 1.9, "below_conduction_band_eV": 1.09}], "formation_energy_with_fermi_level_at_valence_band_top_eV": {"+3": null, "+2": null, "+1": null, "0": 1.53, "-1": 3.43}, "formation_energy_with_fermi_level_in_mid_gap_eV": 1.53, "growth_for_these_energies": {"favours_the_defect": "most", "chemical_potentials_from_elements_at_0_K_eV": {"N": -1.03, "S": -4.43}, "in_equilibrium_with": ["the phases into which the crystal would decompose, in its place", "N₂ gas at 1000 K and 1 bar", "solid BaS from the Materials Project", "solid Ba₁₂N₇ from our own calculations"]}, "unpaired_electrons": {"+3": null, "+2": null, "+1": 0, "0": 1, "-1": 0}, "capture_of_a_carrier": {"charge_before": -1, "captures": "hole", "zero_phonon_line_eV": 1.9, "relaxation_energy_eV": 0.6, "mean_phonon_energy_meV": 18, "huang_rhys_factor": 33.5, "classical_barrier_to_nonradiative_capture_eV": 0.71, "emission_peak_if_radiative_eV": 1.3, "emission_width_at_300_K_eV": 0.42}}, "ground_state": {"method": "r²SCAN+rVV10", "program": "our DFT code", "energy_above_hull_meV_per_atom": 5, "magnetic_order": "none"}, "notes_on_the_results": {"notes": ["Charges from +3 to −1 were calculated, in a supercell of 48 atoms whose images lie 12.1 Å apart. There, at one mean-value k-point, away from Γ, VASP relaxed 20 defect structures with PBEsol, and then, with r²SCAN+rVV10, the best at each charge that the defect held. A relaxation stops, often at its first step in the second functional, once it is predicted to gain under 4 meV more in the first or 8 meV in the second, and that gain is counted. One that runs out of steps may have up to 50 meV left. The size correction (after Kumagai and Oba) uses a static permittivity of 12.7. Of two sites it is on the one that is lowest at a charge of −1, by 0.18 eV in PBEsol. Its other charges were started only there, and on another site its levels may differ.", "Aligned by the mean electrostatic potential, HSE06's valence-band top lies 0.37 eV below r²SCAN+rVV10's, and its conduction-band bottom 0.29 eV above r²SCAN+rVV10's, whose gap is 2.33 eV with the supercell's settings. Unless it is said below, a deep level stays put while those edges move, so its depth changes by that edge's shift.", "At a charge of −1, it has 6 Ba at 2.89 to 2.99 Å, where S had 6 Ba at 3.19 Å. At a charge of 0, with one unpaired electron and 87% of the atoms' spin on one N, it has 6 Ba at 2.86 to 3.16 Å, where S had 6 Ba at 3.19 Å. At a charge of +2, with one unpaired electron and 69% of the atoms' spin on one N, it has 1 S at 1.65 Å and 2 Ba at 2.62 to 2.69 Å, where S had 6 Ba at 3.19 Å (of which 4 Ba are now 4.09 to 6.15 Å away), and lies 3.3 Å off the site. At a charge of +3, with two unpaired electrons and 62% of the atoms' spin on one N, it has 1 S at 1.58 Å and 2 Ba at 2.71 Å, where S had 6 Ba at 3.19 Å (of which 4 Ba are now 4.59 to 6.16 Å away), and lies 3.2 Å off the site.", "These energies put the crystal 5 meV per atom above its competing phases of other formulas, which is within the functional's error, so it is taken as level with them, which narrows the chemical potentials' range or fixes them.", "Where a closed shell's last filled and first empty orbitals lay close in energy and were at least partly localised, our DFT code relaxed it in r²SCAN+rVV10 both without spin and as a triplet. For the charge of +3, where they lay 0.04 eV apart, the triplet was then relaxed in VASP too, and there it lies 0.72 eV lower than the closed shell, and so takes its place. No state with opposed spins and no net moment was sought.", "At a charge of −1 the defect can capture a hole from the valence-band top, which frees 1.90 eV. The atoms then move, by 4.1 amu^½ Å in mass-weighted distance, and give 0.60 eV to phonons, so the emission peaks at 1.30 eV. Of that relaxation, 0.24 eV is the correction for the cell's size, mostly for the ions' polarisation beyond it. The motion and its forces are only those within the cell. By the forces that set off that motion, the phonons' mean energy is 18 meV, and so the Huang–Rhys factor is 33. That makes the band 0.24 eV wide at half its height in the cold, and 0.42 eV at 300 K. The two states' parabolas cross 0.71 eV up, which is the classical barrier to capture without light. Any error in HSE06's gap passes into these energies. Stiff modes rule the phonons' mean energy, so the Huang–Rhys factor is a lower bound. In our tests in GaN, this method's emission peaks were 0.15 to 0.9 eV too low.", "The closed shell at a charge of +1 came out unstable beside a stable open one, from whose structure it wasn't started. So a lower form or spin of it may have been missed, and its energy and levels aren't settled.", "These numbers aren't settled, and are only for information. With the Fermi level at the valence-band top, the formation energy came out at 1.11 eV at a charge of +1.", "N₂ is taken as no richer than at 1000 K and 1 bar, and all else is at 0 K. With the Fermi level near enough to the valence-band top its energy is below zero, so it would form until it had pushed the Fermi level back.", "Its structure at a charge of +1 isn't described here, and may differ by bonds that are broken or made. Each charge's spin was chosen at a k-point that splits degenerate levels, and in PBEsol unless another came close there or a triplet was run as above, so a higher one may be the true one. At a charge of +2 and +3 it has moved so far that it is really an interstitial beside a vacancy. Only the nearest neighbours are listed, so longer bonds may be left out. HSE06 often makes so wide a gap too narrow, by a few tenths of an eV or, in the widest, by over 2 eV, so levels may lie further from one edge or both than is given, and one just inside the true gap may be missed. The edges' error also passes into the formation energies of charged states, and of those with a shallow or localised carrier.", "With two or more holes, this defect may have a lower structure than the search found, since the atoms around it can then bond or move in more ways than were tried. So the values that this is likeliest to change aren't given, and the others are for the structures that were found."]}, "run_times": {"this_property": ["Our DFT code, r²SCAN single point, 2 runs (8 atoms): 7 s (32 k-points) and 11 s (128 k-points) on 4 vCPUs (AMD EPYC).", "Our DFT code, r²SCAN single point with band energies, 2 runs (8 atoms, 32 k-points): 9 s (bands at 15 k-points) and 15 s (bands at 63 k-points) on 4 vCPUs (AMD EPYC).", "Our DFT code, HSE06 single point with band energies (8 atoms, 45 k-points, bands at 3 k-points): 53 s on 16 vCPUs (Intel Xeon).", "Our DFT code, r²SCAN single point with band energies (8 atoms, 105 k-points, bands at 4 k-points): 14 s on 4 vCPUs (Intel Xeon).", "Our DFT code, r²SCAN DFPT Γ-point phonons, permittivity and Born charges with their ground state (8 atoms, 54 k-points, further k-points of its own for the field's response): 37 s on 16 vCPUs (Intel Xeon).", "pydefect, finite-size charge corrections, 24 runs: 1 to 4 s each on 4 vCPUs, summing to 53 s.", "Our DFT code, r²SCAN+rVV10 relaxation of a supercell's atoms, to compare its spins, 2 runs (48 atoms, 1 k-point): 3.0 min (3 steps) and 8.4 min (spin-polarised, 5 steps) on 4 vCPUs (Intel Xeon).", "Its runs, timed or not, include those on the perfect crystal, and any on an element, but not those behind its hull of competing phases."]}}